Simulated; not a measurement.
{"material": "Hf0.5Zr0.5O2 with Ti on 6.25% of the cation sites, as a (111) film at -1% biaxial strain", "wanted": "its permittivity, stiffness and piezoelectric constants", "series": ["Hf0.5Zr0.5O2 with 2 X on cation sites, in a cell of 32 formula units, as a (111) film at -1% strain: the element X changes", "Hf0.5Zr0.5O2 with 2 Ti on cation sites, in a cell of 32 formula units, as a (111) film: the strain changes", "Fluorite oxides with 2 Ti on cation sites, in a cell of 32 formula units, as a (111) film at -1% strain: the host changes"], "method": "Plane-wave PAW DFT in our DFT code, at 0 K, in a neutral periodic cell of 32 formula units, Hf15Zr15Ti2O64, with a smooth cutoff centred at 570 eV (510 in HSE06). Structures were searched with the learned potential PET-MAD, and relaxed on the forces of r²SCAN+rVV10. The cations are in one fixed quasi-random arrangement. The search for the tetragonal phase leans against forms in which Hf and Zr lose their eighth bond, so such a form can lie lower. The film is a bulk cell with no surfaces, whose plane is held at this strain from the same composition's stress-free polar phase (positive is tensile). It can stretch and shear out of that plane. The other phases are clamped to that plane, each in the lowest of the orientations that fit it best. One that wasn't found may last in an orientation that fits less well. Values in r²SCAN, PBEsol and LDA are each relaxed again in that functional, on its own lattice. Gaps are between the last filled and the first empty level on four k-points that include Γ, after a search for lower electronic states, and HSE06's are on the r²SCAN+rVV10 structures. Optical permittivities and Born charges are by perturbation theory, on k-points that our DFT code refines. The ions' harmonic response, the stiffness and the Berry phases are by finite differences on the k-point (¼, ¼, ¼).", "definitions": "Permittivities are relative and at fixed strain, stiffnesses are at fixed field, and piezoelectric constants are the proper ones. All are those of one domain, with no part from moving walls, hopping defects or a change of phase. Axes 1, 2 and 3 are x, y and z, which lie along or near each cell's a, b and c. In the polar phase a is the long axis, and c points along the polarisation as counted from the fluorite structure. The tetragonal phase has a cell like the fluorite's, and its fourfold axis is that of its largest shift, which is usually a. d33f is along the normal of the film, with the plane across it clamped. A mean is a third of the trace. Stiffnesses are the slopes of the stress in the strained state, and C13 is that of σ3. The effective polar frequency is that at which one vibration with all the Born charges' strength would give the ions' part of the permittivity. The shifts are means along axis 3, for a field or a strain along it, and linearity is tested only there. Coordinations are Hoppe's effective ones.", "known_errors": ["Mean errors of r²SCAN+rVV10 against measurements at room temperature, with marks that were set beforehand: monoclinic and polar fluorites' static permittivity, 17% on 4 values (mark 25%); bulk yttria-stabilised zirconia's static permittivity, 21% on 4 values (mark 20%) and 44% on 1 change with doping, which misses; doped tetragonal and cubic films' static permittivity, 41% on 6 values (mark 25%), which misses; yttria-stabilised zirconia's optical permittivity, 9% on 1 value (mark 10%).", "For HfO2 and its alloys alone, the sizes were off by these amounts: static permittivity −31 to +145% (8 values).", "For ZrO2 and its alloys alone, the sizes were off by these amounts: static permittivity −11 to +27% (6 values); optical permittivity +9% (1 value).", "Laboratories differ by up to about half on these permittivities. Stiffnesses, piezoelectric constants, strained films and uncompensated vacancies weren't checked against measurements.", "Against denser k-meshes, in one or two doped cells, the semilocal permittivities, stiffnesses and e33 moved by 0.2% at most, and the shears' e by under 2%, but the one k-point splits tetragonal HfO2's two equal principal values by up to 6%.", "In 16 polar cells VASP, along our DFT code's patterns of shifts, differed on average by 2.9% in the ions' part of ε33, 3.7% in e33 and 0.6% in C33.", "In 3 doped hafnias, the standard deviation between two or three quasi-random arrangements was 0 to 2% in the monoclinic phase's mean static permittivity, 1 to 5% in the polar one's, 18 to 39% in the tetragonal one's and 7 to 43% in e33.", "In 5 doped zirconias, the standard deviation between two or three quasi-random arrangements was 0 to 1% in the monoclinic phase's mean static permittivity, 1 to 10% in the polar one's, 2 to 7% in the tetragonal one's and 3 to 32% in e33."], "doubts": ["Some of these results are doubtful; see the notes after them."], "phases": {"polar orthorhombic (Pca2₁)": {"mean_static_permittivity": {"r²SCAN+rVV10": 23.9, "r²SCAN": 24.9, "PBEsol": 25.3, "LDA": 23.6}, "static_permittivity_normal_to_the_film": {"r²SCAN+rVV10": 24.7, "r²SCAN": 25.7, "PBEsol": 26.2, "LDA": 24.4}, "static_permittivity_11_22_33": {"r²SCAN+rVV10": [21.0, 25.9, 25.0], "r²SCAN": [21.6, 27.1, 26.1], "PBEsol": [22.3, 27.9, 25.6], "LDA": [20.9, 26.1, 23.8]}, "mean_optical_permittivity": {"r²SCAN+rVV10": 5.03, "r²SCAN": 5.0, "PBEsol": 5.48, "LDA": 5.49}, "e33_C_per_m2": {"r²SCAN+rVV10": -1.79, "r²SCAN": -1.71, "PBEsol": -1.68, "LDA": -1.85}, "e31_C_per_m2": {"r²SCAN+rVV10": -1.82, "r²SCAN": -2.28, "PBEsol": -1.7, "LDA": -1.3}, "e32_C_per_m2": {"r²SCAN+rVV10": -1.9, "r²SCAN": -1.99, "PBEsol": -1.8, "LDA": -1.69}, "e15_C_per_m2": {"r²SCAN+rVV10": -0.31, "r²SCAN": -0.41, "PBEsol": -0.31, "LDA": -0.21}, "e24_C_per_m2": {"r²SCAN+rVV10": 0.74, "r²SCAN": 0.72, "PBEsol": 0.79, "LDA": 0.81}, "d33f_pm_per_V": {"r²SCAN+rVV10": -2.24, "r²SCAN": -2.66, "PBEsol": -2.02, "LDA": -1.71}, "C11_C22_C33_GPa": {"r²SCAN+rVV10": [400, 404, 387], "r²SCAN": [363, 400, 389], "PBEsol": [386, 388, 373], "LDA": [430, 409, 384]}, "C23_C13_C12_GPa": {"r²SCAN+rVV10": [130, 115, 157], "r²SCAN": [127, 101, 138], "PBEsol": [128, 117, 154], "LDA": [138, 136, 179]}, "C44_C55_C66_GPa": {"r²SCAN+rVV10": [92, 96, 137], "r²SCAN": [90, 87, 130], "PBEsol": [85, 89, 130], "LDA": [91, 100, 141]}, "gap_eV": {"r²SCAN+rVV10": 3.44, "r²SCAN": 3.42, "PBEsol": 3.05, "LDA": 3.07, "HSE06": 4.72}, "lattice_constants_A": {"r²SCAN+rVV10": [5.217, 5.0, 5.031], "r²SCAN": [5.236, 5.012, 5.047], "PBEsol": [5.209, 4.995, 5.024], "LDA": [5.163, 4.957, 4.98]}, "what_explains_them_in_r²SCAN+rVV10": {"angles_deg": [89.3, 89.3, 89.3], "volume_per_cation_site_A3": 32.8, "density_g_per_cm3": 8.172, "by_element": {"Ti": {"coordination": 6.1, "bond_A": 2.02, "bader_charge_e": 2.36, "mean_born_charge_e": 5.21, "shift_against_O_pm_per_MV_per_cm": 0.95, "shift_against_O_pm_per_percent_of_strain": -1.36}, "Hf": {"coordination": 6.8, "bond_A": 2.124, "bader_charge_e": 2.73, "mean_born_charge_e": 5.27, "shift_against_O_pm_per_MV_per_cm": 0.75, "shift_against_O_pm_per_percent_of_strain": -1.19}, "Zr": {"coordination": 6.8, "bond_A": 2.136, "bader_charge_e": 2.69, "mean_born_charge_e": 5.35, "shift_against_O_pm_per_MV_per_cm": 0.81, "shift_against_O_pm_per_percent_of_strain": -1.25}, "O": {"coordination": 3.4, "bond_A": 2.12, "bader_charge_e": -1.34, "mean_born_charge_e": -2.65}}, "mean_stress_in_the_plane_GPa": -4.1, "anions'_mean_polar_shift_A": 0.294, "effective_polar_frequency_per_cm": 310, "ions'_part_of_the_permittivity_33": {"linear": 20.0, "between fields of ±1 MV/cm": 20.0}, "with_the_ions_clamped": {"e33_C_per_m2": 0.66, "C33_GPa": 449}, "ions'_part_of_e33_C_per_m2": {"linear": -2.44, "between strains of ±0.5%": -2.45}}}, "tetragonal (P4₂/nmc)": {"orientation": "It has its fourfold axis at about 55° to the film's normal.", "mean_static_permittivity": {"r²SCAN+rVV10": 37.6, "r²SCAN": 31.1, "PBEsol": 34.1, "LDA": 35.6}, "static_permittivity_normal_to_the_film": {"r²SCAN+rVV10": 29.8, "r²SCAN": 25.7, "PBEsol": 30.5, "LDA": 35.3}, "static_permittivity's_principal_values": {"r²SCAN+rVV10": [19.4, 33.6, 59.8], "r²SCAN": [18.6, 28.5, 46.1], "PBEsol": [20.0, 33.6, 48.7], "LDA": [19.6, 40.1, 47.2]}, "mean_optical_permittivity": {"r²SCAN+rVV10": 4.94, "r²SCAN": 4.89, "PBEsol": 5.37, "LDA": 5.43}, "gap_eV": {"r²SCAN+rVV10": 3.86, "r²SCAN": 3.76, "PBEsol": 3.39, "LDA": 3.45, "HSE06": 5.16}, "lattice_constants_A": {"r²SCAN+rVV10": [5.09, 5.21, 5.067], "r²SCAN": [5.115, 5.26, 5.086], "PBEsol": [5.089, 5.214, 5.067], "LDA": [5.032, 5.124, 5.014]}, "share_of_Hf_and_Zr_with_eight_bonds_of_those_that_vacancies_allow": {"r²SCAN+rVV10": 0.5, "r²SCAN": 0.3, "PBEsol": 0.43, "LDA": 0.67}, "what_explains_them_in_r²SCAN+rVV10": {"angles_deg": [86.6, 90.4, 88.5], "volume_per_cation_site_A3": 33.52, "density_g_per_cm3": 7.997, "by_element": {"Ti": {"coordination": 4.3, "bond_A": 1.882, "bader_charge_e": 2.33, "mean_born_charge_e": 5.08, "shift_against_O_pm_per_MV_per_cm": 0.93}, "Hf": {"coordination": 6.3, "bond_A": 2.115, "bader_charge_e": 2.73, "mean_born_charge_e": 5.28, "shift_against_O_pm_per_MV_per_cm": 2.25}, "Zr": {"coordination": 6.7, "bond_A": 2.149, "bader_charge_e": 2.7, "mean_born_charge_e": 5.34, "shift_against_O_pm_per_MV_per_cm": 1.03}, "O": {"coordination": 3.2, "bond_A": 2.116, "bader_charge_e": -1.35, "mean_born_charge_e": -2.65}}, "mean_stress_in_the_plane_GPa": 0.0, "anions'_mean_tetragonal_shift_along_a_b_c_A": [0.01, 0.31, 0.02], "effective_polar_frequency_per_cm": 232, "ions'_part_of_the_permittivity_33": {"linear": 42.2, "between fields of ±1 MV/cm": 38.2}}}, "monoclinic (P2₁/c)": {"orientation": "It has its long axis (when stress-free) at about 55° to the film's normal, its twofold axis at about 55° to the film's normal and the normal within its acute angle.", "mean_static_permittivity": {"r²SCAN+rVV10": 23.6, "r²SCAN": 24.0, "PBEsol": 24.2, "LDA": 23.3}, "static_permittivity_normal_to_the_film": {"r²SCAN+rVV10": 21.3, "r²SCAN": 21.6, "PBEsol": 22.2, "LDA": 21.6}, "static_permittivity's_principal_values": {"r²SCAN+rVV10": [16.4, 23.3, 31.1], "r²SCAN": [16.6, 23.8, 31.5], "PBEsol": [17.2, 23.9, 31.5], "LDA": [16.7, 22.8, 30.5]}, "mean_optical_permittivity": {"r²SCAN+rVV10": 4.81, "r²SCAN": 4.78, "PBEsol": 5.22, "LDA": 5.24}, "gap_eV": {"r²SCAN+rVV10": 3.73, "r²SCAN": 3.71, "PBEsol": 3.29, "LDA": 3.31, "HSE06": 5.02}, "lattice_constants_A": {"r²SCAN+rVV10": [5.04, 5.151, 5.364], "r²SCAN": [5.055, 5.164, 5.385], "PBEsol": [5.039, 5.146, 5.36], "LDA": [4.996, 5.108, 5.307]}, "what_explains_them_in_r²SCAN+rVV10": {"angles_deg": [84.2, 87.6, 89.7], "volume_per_cation_site_A3": 34.6, "density_g_per_cm3": 7.746, "by_element": {"Ti": {"coordination": 5.3, "bond_A": 1.958, "bader_charge_e": 2.36, "mean_born_charge_e": 5.27, "shift_against_O_pm_per_MV_per_cm": 0.66}, "Hf": {"coordination": 6.4, "bond_A": 2.114, "bader_charge_e": 2.73, "mean_born_charge_e": 5.24, "shift_against_O_pm_per_MV_per_cm": 0.47}, "Zr": {"coordination": 6.2, "bond_A": 2.121, "bader_charge_e": 2.69, "mean_born_charge_e": 5.33, "shift_against_O_pm_per_MV_per_cm": 0.51}, "O": {"coordination": 3.2, "bond_A": 2.109, "bader_charge_e": -1.34, "mean_born_charge_e": -2.64}}, "mean_stress_in_the_plane_GPa": -0.2, "effective_polar_frequency_per_cm": 306, "ions'_part_of_the_permittivity_33": {"linear": 12.9, "between fields of ±1 MV/cm": 12.9}}}}, "changes": {"from": "Hf0.5Zr0.5O2 with Ti on 6.25% of the cation sites, as a (111) film at 0% biaxial strain", "the polar phase's static permittivity normal to the film": {"r²SCAN+rVV10": -0.2, "r²SCAN": -0.2, "PBEsol": -0.1, "LDA": -0.1, "methods_agree_on_the_sign": "too close to tell"}, "the polar phase's e33, in C/m²": {"r²SCAN+rVV10": 0.03, "r²SCAN": 0.16, "PBEsol": 0.02, "LDA": -0.13, "methods_agree_on_the_sign": "no"}, "the polar phase's d33 with its plane clamped, in pm/V": {"r²SCAN+rVV10": -0.23, "r²SCAN": 0.05, "PBEsol": -0.32, "LDA": -0.44, "methods_agree_on_the_sign": "too close to tell"}, "the tetragonal phase's static permittivity normal to the film, with its fourfold axis at about 55° to the film's normal": {"r²SCAN+rVV10": -9.3, "r²SCAN": -9.7, "PBEsol": -10.7, "LDA": -2.0, "methods_agree_on_the_sign": "yes", "note": "In at least one method the other case's tetragonal cell is far from its pure phase."}, "the monoclinic phase's static permittivity normal to the film, with its long axis (when stress-free) at about 55° to the film's normal, its twofold axis at about 55° to the film's normal and the normal within its acute angle": {"r²SCAN+rVV10": -0.8, "r²SCAN": -0.8, "PBEsol": -0.6, "LDA": -0.3, "methods_agree_on_the_sign": "yes", "note": "In at least one method the other case's monoclinic cell is far from its pure phase."}}, "r²SCAN+rVV10_structure_of_the_polar_phase": {"cell_A": [[10.434, 0.062, 0.063], [0.054, 9.999, 0.063], [0.054, 0.062, 10.061]], "fractional_positions": {"Ti": "0.9818 0.9962 0.9990; 0.7679 0.4932 0.7480", "Hf": "0.9836 0.9908 0.5001; 0.0170 0.7608 0.2500; 0.9831 0.4922 0.5018; 0.0134 0.2582 0.7498; 0.7342 0.7574 0.5000; 0.7348 0.2621 0.5041; 0.5155 0.7552 0.7477; 0.5167 0.7577 0.2505; 0.4846 0.4907 0.9996; 0.4844 0.4921 0.5003; 0.5178 0.2615 0.7514; 0.2660 0.9882 0.2494; 0.2317 0.7612 0.0019; 0.2332 0.7593 0.5004; 0.2341 0.2556 0.9971", "Zr": "0.0142 0.7598 0.7530; 0.9837 0.4914 0.9974; 0.0160 0.2569 0.2516; 0.7662 0.9896 0.7510; 0.7673 0.9912 0.2475; 0.7366 0.7575 0.9999; 0.7663 0.4900 0.2513; 0.7346 0.2600 0.9981; 0.4854 0.9904 0.9983; 0.4857 0.9916 0.5004; 0.5167 0.2582 0.2520; 0.2642 0.9905 0.7515; 0.2644 0.4909 0.7500; 0.2649 0.4905 0.2481; 0.2339 0.2586 0.5006", "O": "0.8673 0.8537 0.8741; 0.8821 0.8530 0.6226; 0.8683 0.8528 0.3735; 0.8896 0.8583 0.1197; 0.9297 0.5854 0.8125; 0.8129 0.5858 0.5736; 0.9343 0.5893 0.3201; 0.8167 0.5884 0.0701; 0.8622 0.3598 0.8688; 0.8814 0.3546 0.6253; 0.8690 0.3532 0.3760; 0.8839 0.3510 0.1219; 0.9363 0.0873 0.8248; 0.8170 0.0898 0.5699; 0.9357 0.0863 0.3184; 0.8201 0.0846 0.0615; 0.6166 0.8862 0.8722; 0.6337 0.8933 0.6244; 0.6183 0.8937 0.3735; 0.6349 0.8922 0.1238; 0.6874 0.6474 0.8107; 0.5632 0.6631 0.5633; 0.6854 0.6609 0.3185; 0.5656 0.6595 0.0666; 0.6173 0.3948 0.8747; 0.6367 0.4001 0.6303; 0.6185 0.3948 0.3782; 0.6327 0.3952 0.1255; 0.6834 0.1591 0.8182; 0.5657 0.1643 0.5676; 0.6879 0.1619 0.3193; 0.5679 0.1583 0.0688; 0.3663 0.8519 0.8748; 0.3822 0.8516 0.6251; 0.3685 0.8524 0.3750; 0.3832 0.8523 0.1248; 0.4344 0.5865 0.8158; 0.3151 0.5879 0.5667; 0.4358 0.5864 0.3157; 0.3150 0.5880 0.0651; 0.3675 0.3531 0.8755; 0.3841 0.3541 0.6251; 0.3682 0.3549 0.3755; 0.3833 0.3520 0.1231; 0.4356 0.0877 0.8154; 0.3147 0.0861 0.5656; 0.4350 0.0859 0.3152; 0.3152 0.0865 0.0663; 0.1117 0.8995 0.8814; 0.1316 0.8947 0.6266; 0.1182 0.8956 0.3761; 0.1334 0.8944 0.1269; 0.1824 0.6620 0.8209; 0.0654 0.6607 0.5674; 0.1857 0.6627 0.3177; 0.0657 0.6580 0.0703; 0.1150 0.3920 0.8733; 0.1309 0.3950 0.6246; 0.1163 0.3954 0.3743; 0.1333 0.3871 0.1223; 0.1867 0.1647 0.8133; 0.0636 0.1601 0.5683; 0.1858 0.1605 0.3153; 0.0627 0.1474 0.0605"}}, "notes_on_the_results": {"doubts": ["In every method the tetragonal cell has distorted with the cell's own period, and only 30 to 67% of the Hf and Zr that could have eight bonds keep them. That can halve its permittivity.", "In every method the monoclinic cell lies 29 to 33% of the way from the pure phase to the tetragonal phase, so its permittivity can be far from an undistorted one's."]}, "run_times": ["one phase's search with PET-MAD, and its r²SCAN+rVV10 relaxations in our DFT code, 3 runs (96 atoms): 216 to 412 s each on 4 vCPUs (AMD EPYC).", "one phase's search with PET-MAD, and its r²SCAN+rVV10 relaxations in our DFT code, 3 runs (96 atoms): 200 to 458 s each on 8 vCPUs (AMD EPYC).", "one phase's r²SCAN+rVV10 relaxations in our DFT code as a clamped film, with starts and steps from PET-MAD, 3 runs (96 atoms): 238 to 490 s each on 8 vCPUs (Intel Xeon).", "r²SCAN+rVV10 relaxations and responses to fields and strains, for 3 phases, in our DFT code (96 atoms): 3,557 s on 16 vCPUs (AMD EPYC).", "the phases relaxed again in r²SCAN, in our DFT code, with steps from PET-MAD (96 atoms): 495 s on 8 vCPUs (Intel Xeon).", "r²SCAN relaxations and responses to fields and strains, for 3 phases, in our DFT code (96 atoms): 3,018 s on 16 vCPUs (Intel Xeon).", "the phases relaxed again in PBEsol, in our DFT code, with steps from PET-MAD (96 atoms): 171 s on 8 vCPUs (Intel Xeon).", "PBEsol relaxations and responses to fields and strains, for 3 phases, in our DFT code (96 atoms): 2,824 s on 16 vCPUs (AMD EPYC 9755).", "the phases relaxed again in LDA, in our DFT code, with steps from PET-MAD (96 atoms): 243 s on 8 vCPUs (Intel Xeon).", "LDA relaxations and responses to fields and strains, for 3 phases, in our DFT code (96 atoms): 1,908 s on 16 vCPUs (Intel Xeon).", "HSE06 single points in our DFT code, with a search for lower electronic states (96 atoms): 2,011 s on 16 vCPUs (Intel Xeon)."]}